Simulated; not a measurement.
{"property": "capture of carriers at a defect's level", "host": "Hf₀.₅Zr₀.₅O₂ in hafnia's polar orthorhombic form, with Hf and Zr in alternate (001) planes", "formula": "HfZrO4", "space_group": "Pc", "defect": "Ta on a site of Hf next to a vacancy of O", "symbol": "Ta_Hf–v_O", "level": "(+2/+1)", "lies_on": "site 3 of O's 4 kinds (2 Hf and 2 Zr at a mean 2.19 Å in the crystal)", "method": "Every value is calculated by DFT, and not measured, in our plane-wave PAW DFT code. Each is under its method's name: the screened hybrid HSE06; DD-r²SCAN, which is r²SCAN with a share of 1/ε∞ = 0.205 of unscreened exact exchange; the middle-range hybrid HISS; or plain r²SCAN, whose gap is too narrow. The cell has 144 sites, on r²SCAN's lattice, with one mean-value k-point and smooth cutoffs centred on 510 eV (HSE06 and HISS) and 540 eV (DD-r²SCAN and r²SCAN). Each charge's start came from a search of many sites, shapes and spins in r²SCAN and HSE06, on an earlier build. HSE06 relaxed those starts. To find two states that a downhill path joins, one charge's structure is then given the other charge and relaxed. Each method relaxed both states at those spins, and followed each along the line through the minima, with closed shells kept unpolarised. Lower electronic states were searched for at both minima's structures, and not at the other points. The points take a looser SCF tolerance than the default, which moved a test's energy by under 0.2 meV. Where the carrier leaves its orbital on the defect, the difference of the two curves is extended as a straight line. Levels have Kumagai and Oba's correction (Phys. Rev. B 89, 195205), and count from that method's own band edges. The ions beyond the cell are added, as a second vibration that a point charge displaces, to the relaxation energies, Huang–Rhys factors, light, barriers and cross-sections. Cross-sections follow Alkauskas, Yan and Van de Walle (Phys. Rev. B 90, 075202), on each method's anharmonic curves. All take HSE06's electron–phonon coupling with the bands within 26 meV of the edge, uncorrected for the cell's charge, and a point charge's Sommerfeld factor at HSE06's harmonic mean mass. That analysis is by our own code. There is no spin–orbit coupling, dispersion term, vibrational entropy or narrowing of the gap by vibrations.", "lab_check": {"result": "This kind missed most of the marks that were set before it was compared with measurements. Only its levels passed. The figures are HSE06's, mostly for Si, Ge and GaN, and no gate oxide or silicon nitride was checked.", "levels": "Passed in HSE06 and DD-r²SCAN, and missed in the other two. 55 of 57 were found, and missed by 0.13 eV on average (10% of the gap), and by up to 0.67. DD-r²SCAN's missed by 0.13, HISS's by 0.18 and r²SCAN's by 0.28. Differences within a host missed by 0.14 eV, which is 90% of their mean size, though those over 0.2 eV had the right sign in 93% of pairs. The only three in oxides (Ga₂O₃ and ZnO) were all about 0.4 eV too shallow (34 to 71% of their depth). HSE06's gaps of GaN and AlN are 8% too narrow, and the other hybrids' 5 to 16% too wide. Oxides' gaps may be further off.", "relaxation_energies": "Missed. 20 were too large by 0.17 eV on average (53% of the measured mean), as an offset and not a factor, and the other hybrids' were larger still. In GaN about 0.07 eV of that comes from how the measured ones are defined. Changes within a host were good to 28%, and those over 0.1 eV had the right sign in 96% of pairs. Ten phonon energies were 37% too low, largely as they leave out the ions beyond the cell.", "light": "Missed. All 16 energies were too low, by 0.45 eV on average (17%; DD-r²SCAN's missed by 12% and HISS's by 11%) and by up to 1.3 in ZnO, though changes over 0.2 eV within a host all had the right sign. Ten widths in GaN were within 11% on average, but their order was unreliable.", "cross_sections": "Missed badly. 30 of 44 got a value. The 16 that release under three times their relaxation energy were off by a median factor of 10, and by up to 10⁵. The other 14 were off by a median factor of about 6,000, and by up to 10¹⁰ or more, nearly all too low, as were all 7 at attractive centres.", "barriers": "Missed. The cross-sections' own had a value for only 11, which missed by 0.02 eV on average, or as much as their size. Of the 16 classical barriers on the curves, 8 were under 0.1 eV, and the rest were 0.12 to 2.3 eV. So a high barrier or a small cross-section here doesn't show that the real capture is slow."}, "known_error": "A random sample, of 69 levels of 25 defects, was repeated in HSE06 in a cell about twice as large, at one k-point. In gaps over 2 eV the levels moved by 0.3% of the gap on average, the relaxation energies by 1.5% of their mean and the barriers by 5% of theirs. In narrower gaps those were 1.3%, 7% and 27%, the last mostly in a few cases. Cross-sections typically moved under twofold, but at worst by over 10⁵ (in Ge). By the later, fuller set of those repeats, about one in nine distances between the minima, and one in seven Huang–Rhys factors, moved by 10% or more. Searching 26 crossings in all coordinates changed their barriers by about 20% of their mean, and lowered 5 by over 0.1 eV. In a small cell, VASP's HSE06 repeated 172 sums of the two relaxation energies to 0.3% of their mean in the wider gaps, and to 0.5% in the narrower. In one more it ended in another electronic state, and was 55% higher. A barrier that rests on an extended curve is rough. Searching 61 defects again, with three times the random moves, found a lower state at 7 of their 183 stable charges (4%).", "definitions": "Q is the mass-weighted distance along the straight line from the higher charge's minimum (x = 0) to the lower's (x = 1). A charge's relaxation energy is its energy at the other's structure above its own minimum. Its phonon energy is from the cell's curvature along Q about that minimum, and its Huang–Rhys factor counts the phonons in its relaxation. A barrier on the curves is the least classical energy at which the two states meet, with the carrier at its band's edge. Tunnelling or a crossing off the line can make a real activation energy far lower, and a repulsive centre's field adds to it. Marcus's is (released − λ)²/4λ, for the mean relaxation energy λ, where the two are within twofold. A capture is inverted if it releases more than the final charge's relaxation energy. Light's energies are vertical ones, between the level and that band's edge. They're given where they lie in the gap and both charges keep the carrier on the defect, and don't show that it glows. A width is at half height, for a Gaussian. It takes one vibration along the line for all those in the cell, and so is narrower than they would give wherever soft and stiff ones both take part. A cross-section is for direct capture by many phonons alone, into one final structure, and is the coefficient over √(3kT/m), with the density-of-states mass. It leaves out capture through excited or hydrogen-like states, other vibrations, Auger capture and light, so a real one can be far larger. The carrier is taken to be in its band, though many oxides trap holes by themselves. A host's atom between the sites, with an empty site beside it, has sometimes just swung aside by about 1 Å, with its bonds whole. A small v is a vacancy.", "notes_with_values_in_HSE06_unless_they_name_another_method": ["In this host HSE06 traps a hole with no defect, about 0.35 eV from its band's edge. So a defect binds one only by as much as its level is deeper than that.", "Some of these results are doubtful; see the notes after them."], "band_gap_eV": {"HSE06": 5.62, "DD-r²SCAN": 6.33, "HISS": 6.49, "r²SCAN": 4.47}, "level_above_valence_band_eV": {"HSE06": 3.4, "DD-r²SCAN": 3.82, "HISS": 4.05, "r²SCAN": 2.64}, "distance_between_the_minima_u½Å": {"HSE06": 2.8, "DD-r²SCAN": 2.81, "HISS": 2.91, "r²SCAN": 2.68}, "longest_move_of_an_atom_Å": {"HSE06": 0.12, "DD-r²SCAN": 0.12, "HISS": 0.13, "r²SCAN": 0.11}, "part_of_each_relaxation_energy_from_ions_beyond_the_cell_eV": 0.29, "states": [{"charge": 2, "net_spin_μB": 1, "structure_in_HSE06": "One Ta lies on a 7-fold site of Hf, with 6 O at 1.90 to 2.17 Å. A 4-fold site of O is empty, 2.24 Å from the Ta.", "relaxation_energy_eV": {"HSE06": 0.98, "DD-r²SCAN": 1.0, "HISS": 1.07, "r²SCAN": 0.91}, "phonon_energy_meV": {"HSE06": 27, "DD-r²SCAN": 27, "HISS": 27, "r²SCAN": 26}, "Huang_Rhys_factor": {"HSE06": 30.0, "DD-r²SCAN": 30.0, "HISS": 33.0, "r²SCAN": 27.0}}, {"charge": 1, "net_spin_μB": 0, "structure_in_HSE06": "One Ta lies on a 7-fold site of Hf, with 6 O at 1.93 to 2.18 Å. A 4-fold site of O is empty, 2.12 Å from the Ta.", "relaxation_energy_eV": {"HSE06": 0.98, "DD-r²SCAN": 1.01, "HISS": 1.08, "r²SCAN": 0.89}, "phonon_energy_meV": {"HSE06": 28, "DD-r²SCAN": 29, "HISS": 29, "r²SCAN": 27}, "Huang_Rhys_factor": {"HSE06": 28.0, "DD-r²SCAN": 29.0, "HISS": 31.0, "r²SCAN": 25.0}}], "electron_capture": {"reaction": "Ta_Hf–v_O(+2) + e⁻ → Ta_Hf–v_O(+1)", "centre": "attractive", "energy_released_eV": {"HSE06": 2.22, "DD-r²SCAN": 2.51, "HISS": 2.45, "r²SCAN": 1.83}, "Marcus's_barrier_eV": {"HSE06": 0.39, "DD-r²SCAN": 0.57, "HISS": 0.44, "r²SCAN": 0.24}, "emitted_light_eV": {"HSE06": 1.25, "DD-r²SCAN": 1.51, "HISS": 1.36, "r²SCAN": 0.94}, "its_width_at_0_K_eV": {"HSE06": 0.48, "DD-r²SCAN": 0.49, "HISS": 0.5, "r²SCAN": 0.46}, "absorbed_light_that_frees_the_carrier_eV": {"HSE06": 3.2, "DD-r²SCAN": 3.52, "HISS": 3.51, "r²SCAN": 2.73}, "doubts_on_the_cross_section": "With the coupling at Ta_Hf–v_O(+2) instead, HSE06 gives 5.2e-21 cm². An attractive centre often captures much faster through its hydrogen-like states.", "direct_multiphonon_cross_section_at_300_K_cm²": {"HSE06": 1.6e-18, "DD-r²SCAN": 4.3e-20, "HISS": 9.1e-19, "r²SCAN": 4.7e-17}, "its_range_among_the_hybrids_in_decades": 1.6, "in_HSE06": {"coupling_eV_per_u½Å": 0.0079, "coupling_taken_at": "Ta_Hf–v_O(+1)", "Sommerfeld_factor_at_300_K": 18.0, "coefficient_at_300_K_cm³_per_s": 1.4e-11, "cross_section_cm²": {"150 K": 4.7e-19, "450 K": 6.5e-18}, "its_activation_energy_near_300_K_eV": 0.08}}, "hole_capture": {"reaction": "Ta_Hf–v_O(+1) + h⁺ → Ta_Hf–v_O(+2)", "centre": "repulsive", "energy_released_eV": {"HSE06": 3.4, "DD-r²SCAN": 3.82, "HISS": 4.05, "r²SCAN": 2.64}, "Marcus's_barrier_eV": {"HSE06": 1.49, "DD-r²SCAN": 1.96, "HISS": 2.06, "r²SCAN": 0.85}, "emitted_light_eV": {"HSE06": 2.41, "DD-r²SCAN": 2.81, "HISS": 2.98, "r²SCAN": 1.73}, "its_width_at_0_K_eV": {"HSE06": 0.49, "DD-r²SCAN": 0.49, "HISS": 0.5, "r²SCAN": 0.47}, "absorbed_light_that_frees_the_carrier_eV": {"HSE06": 4.37, "DD-r²SCAN": 4.82, "HISS": 5.13, "r²SCAN": 3.53}, "doubts_on_the_cross_section": "In HSE06 the capture releases over three times its relaxation energy, where one vibration gives far too little, and other routes usually take over.", "direct_multiphonon_cross_section_at_300_K_cm²": {"HSE06": "under 1e-24", "DD-r²SCAN": "under 1e-24", "HISS": "under 1e-24", "r²SCAN": "under 1e-24"}, "in_HSE06": {"coupling_eV_per_u½Å": 0.0063, "coupling_taken_at": "Ta_Hf–v_O(+2)", "Sommerfeld_factor_at_300_K": 0.016}}, "agreement_between_methods": {"the_level_lies": {"in the gap's upper half": "HSE06, DD-r²SCAN, HISS and r²SCAN"}, "the_lower_barrier_on_the_curves_is": {"the electron's": "HSE06, DD-r²SCAN, HISS and r²SCAN"}, "the_electron's_capture_is": {"inverted": "HSE06, DD-r²SCAN, HISS and r²SCAN"}, "the_hole's_capture_is": {"inverted": "HSE06, DD-r²SCAN, HISS and r²SCAN"}, "range_of_λ_among_the_hybrids_as_percent_of_its_mean": 9}, "atoms_in_HSE06": {"orbital_that_takes_the_carrier": "By Löwdin's projections at x = 0.5 and one k-point, which can make like atoms differ, it has 39% on Ta1 (mostly d), 18% on Zr1 (mostly d), 13% on Zr2 (mostly d) and 6% on Hf1 (mostly d), and 2% on the half of the atoms that is furthest from the defect.", "bonds_and_near_distances_that_change_most_Å_from_+2_to_+1": ["Zr1–Ta1 3.605 → 3.407", "Zr2–Zr1 3.707 → 3.526", "Zr2–Ta1 3.532 → 3.374", "Zr2–O12 2.986 → 3.104", "O2–Ta1 2.029 → 2.124", "Zr1–O10 2.071 → 2.165", "O8–Hf2 2.436 → 2.374", "Zr3–O6 2.405 → 2.348", "Zr2–O11 1.983 → 2.039"], "shortest_distances_between_a_vacancy's_neighbours_Å": ["Zr–Ta 3.53 → 3.37 (3.43 in the perfect crystal)", "Zr–Ta 3.61 → 3.41 (3.48 in the perfect crystal)", "Zr–Zr 3.71 → 3.53 (3.54 in the perfect crystal)", "Hf–Zr 3.69 → 3.56 (3.48 in the perfect crystal)", "Hf–Ta 3.79 → 3.64 (3.53 in the perfect crystal)", "Hf–Zr 4.09 → 3.95 (3.90 in the perfect crystal)"], "columns": "atom | place at x = 0, in Å from the defect's middle | move to x = 1, in Å | moments at x = 0 and 1, in μB | Bader charges likewise", "nearest_atoms": ["Ta1 | -0.57 0.72 0.65 | 0.04 -0.08 -0.08 | 0.44 0.00 | 2.71 2.33", "O1 | -1.35 2.30 -0.06 | 0.00 -0.04 -0.03 | 0.01 0.00 | -1.31 -1.32", "O2 | 0.01 1.62 2.37 | 0.02 0.00 -0.01 | 0.02 0.00 | -1.34 -1.34", "O3 | -1.83 -0.31 1.86 | 0.01 -0.01 -0.02 | 0.00 0.00 | -1.36 -1.36", "O4 | 1.17 1.55 -0.07 | 0.03 0.04 0.02 | 0.04 0.00 | -1.38 -1.38", "O5 | -1.96 -0.28 -0.61 | -0.05 -0.02 0.00 | 0.04 0.00 | -1.40 -1.39", "O6 | 0.75 -0.68 1.67 | 0.00 -0.01 0.07 | 0.03 0.00 | -1.41 -1.41", "Zr1 | -0.87 -1.77 -1.94 | 0.07 0.08 0.04 | 0.14 0.00 | 2.65 2.56", "Zr2 | 1.86 0.74 -1.92 | -0.06 -0.05 0.04 | 0.10 0.00 | 2.68 2.60", "O7 | 0.78 -0.73 -3.00 | 0.00 0.00 -0.07 | 0.02 0.00 | -1.41 -1.41", "Hf1 | 2.24 -1.82 0.72 | -0.04 0.05 -0.04 | 0.04 0.00 | 2.75 2.71", "O8 | 3.02 -0.46 -0.65 | 0.06 0.04 0.00 | 0.01 0.00 | -1.40 -1.40", "O9 | 1.19 -3.26 -0.22 | 0.01 -0.04 0.03 | 0.01 0.00 | -1.39 -1.39", "Zr3 | -0.83 -1.73 3.14 | 0.01 0.01 0.00 | 0.00 0.00 | 2.75 2.75", "O10 | -2.58 -2.70 -2.64 | -0.01 0.01 0.02 | 0.01 0.00 | -1.35 -1.36", "O11 | 2.68 2.37 -2.69 | -0.02 0.00 0.04 | 0.01 0.00 | -1.34 -1.36", "O12 | 3.79 2.24 -0.20 | 0.04 0.04 0.05 | 0.00 0.00 | -1.39 -1.38", "Hf2 | 4.77 0.65 0.63 | 0.01 0.00 0.00 | 0.00 0.00 | 2.79 2.78"]}, "curves_in_HSE06": {"columns": "x | Q in u½Å | the cell's energy in eV above its own minimum, of Ta_Hf–v_O(+2) | of Ta_Hf–v_O(+1). Brackets mark a point that the curve leaves out, as one charge's electrons are changing their state there or before it, and a dash one that wasn't obtained.", "points": ["-2.05 | -5.73 | 2.599 | –", "-1.49 | -4.16 | 1.392 | (3.548)", "-0.96 | -2.68 | 0.591 | 2.401", "-0.45 | -1.27 | 0.135 | 1.401", "0.00 | 0.00 | 0.000 | 0.690", "0.25 | 0.70 | 0.042 | 0.396", "0.50 | 1.40 | 0.171 | 0.179", "0.75 | 2.10 | 0.389 | 0.046", "1.00 | 2.80 | 0.697 | 0.000", "1.44 | 4.03 | 1.468 | 0.147", "1.89 | 5.28 | 2.545 | 0.609", "2.33 | 6.53 | 3.928 | 1.408", "2.80 | 7.83 | 5.668 | 2.608"]}, "host_crystal": {"primitive_cell_Å": ["0.0000 5.0511 0.0000", "-0.0077 0.0000 5.0781", "5.2654 0.0000 -0.0080"], "supercell_matrix": [[-2, 1, -1], [1, -2, -1], [-1, -2, 1]], "nearest_image_Å": 12.5, "means_over_directions_in_r²SCAN": {"optical_permittivity": 4.88, "static_permittivity": 23.6, "mean_longitudinal_optical_phonon_meV": 83}, "masses_of_one_band_and_valley_in_HSE06": {"electron": {"density_of_states": 1.8, "harmonic_mean": 1.8}, "hole": {"density_of_states": 2.5, "harmonic_mean": 1.7}}}, "notes_on_the_results": {"notes_with_values_in_HSE06_unless_they_name_another_method": ["This Ta_Hf–v_O(+2) lies 0.08 eV above the lowest that was found at that charge, and so is metastable. The level between the two charges' lowest states is at 3.48 eV from the valence band's edge.", "Ta_Hf–v_O(+2) is never the lowest charge (a negative U), by at least 0.09 eV: +3 and +1 are equal at 3.57 eV from the valence band's edge."]}, "run_times": ["HSE06 relaxation and search for lower electronic states in our DFT code, 4 runs (143 atoms): 31 to 40 s each on one H100.", "HSE06 in our DFT code: both charges' relaxations, the points of both curves, and the searches for lower electronic states (143 atoms): 218 s on one H100.", "HSE06 relaxation of the perfect supercell, and band edges in the primitive cell, in our DFT code (144 atoms): 24 s on one H200.", "HSE06 electron–phonon couplings with the band edges in our DFT code (143 atoms): 182 s on one H100.", "DD-r²SCAN in our DFT code: both charges' relaxations, the points of both curves, and the searches for lower electronic states (143 atoms): 304 s on one H100.", "DD-r²SCAN relaxation of the perfect supercell, and band edges in the primitive cell, in our DFT code (144 atoms): 24 s on one H200.", "HISS in our DFT code: both charges' relaxations, the points of both curves, and the searches for lower electronic states (143 atoms): 339 s on one H100.", "HISS relaxation of the perfect supercell, and band edges in the primitive cell, in our DFT code (144 atoms): 34 s on one H200.", "r²SCAN in our DFT code: both charges' relaxations, the points of both curves, and the searches for lower electronic states (143 atoms): 1,440 s on 32 vCPUs (AMD EPYC 9755).", "r²SCAN relaxation of the perfect supercell, and band edges in the primitive cell, in our DFT code (144 atoms): 17 s on 32 vCPUs (AMD EPYC)."]}